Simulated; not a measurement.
{"formula": "FeWO4", "space_group": "P2/c", "property": "effective masses", "method": {"name": "r²SCAN+U without spin–orbit coupling or phonons, as the bare bands' conductivity masses, averaged over each edge's carriers at 300 K", "program": "The DFT code and BoltzTraP2 26.3.1"}, "notes": ["A carrier's mass is the harmonic mean over directions.", "The distance to the next band is the least at one k-point, among the states within 0.1 eV of the edge.", "Spin–orbit coupling on its heavy atoms can change the masses markedly.", "The moments are held in their order, which a real crystal may have lost at 300 K. Another order, even of nearly the same energy, can halve or double a heavy mass.", "Values are capped at 50 mₑ. A heavier mass is only rough, and the interpolation's noise can make it far too light.", "These masses can depend strongly on the U, and with the same U two codes differed by a quarter in one of our tests. Real carriers in such a crystal may hop as small polarons, which are left out.", "The remaining notes are on the crystal's structure and ground state.", "In our tests on oxides, the gap in r²SCAN with a U missed measured ones by 0.5 eV on average, and was about as often too wide as too narrow.", "r²SCAN+U can choose the wrong magnetic order, or give one to a crystal that really has none."], "caution": "Some of these results are doubtful; see the notes after them.", "structure": {"cell": {"a": 4.763, "b": 5.686, "c": 4.995, "beta": 90.16}, "sites": [["Fe", "2e", 0, 0.1719, 0.25], ["W", "2f", 0.5, 0.68, 0.25], ["O", "4g", 0.2456, 0.1247, 0.6069], ["O", "4g", 0.2888, 0.3911, 0.0652]], "relaxed_in": "r²SCAN+U (U = 2.5 eV on Fe and 3 eV on W)", "starting_structure": "a measured one from the Crystallography Open Database"}, "values": {"electron_mass_mₑ": 3.7, "electron_masses_by_direction_mₑ": {"along b": 2.4, "at 8° from the normal to the ab plane": 3.8, "at 8° from a": 7.6}, "electron_density_of_states_mass_mₑ": 4.6, "effective_density_of_conduction_states_at_300_K_per_cm3": 2.5e+20, "distance_to_the_next_conduction_band_of_its_spin_eV": 0.0, "hole_mass_mₑ": 12, "hole_masses_by_direction_mₑ": {"at 4° from the normal to the ab plane": 4.8, "at 4° from a": 35, "along b": "over 50"}, "hole_density_of_states_mass_mₑ": 11, "effective_density_of_valence_states_at_300_K_per_cm3": 9.6e+20, "distance_to_the_next_valence_band_of_its_spin_eV": 0.16}, "ground_state": {"method": "r²SCAN+U", "program": "dft", "energy_above_hull_meV_per_atom": 0, "magnetic_order": "antiferromagnetic"}, "notes_on_the_results": {"notes": ["Holes: 4.84 mₑ at 4° from the normal to the ab plane, 35.3 at 4° from a and 180 along b, with a harmonic mean of 12.5. Their density-of-states mass, with all bands and valleys, is 11.3 mₑ. At the edge's own wavevector, the next band of its spin lies 0.27 eV lower. Among the states within 0.1 eV of the edge, that vertical distance falls to about 0.16 eV.", "The magnetic cell is twice as large as the crystal's primitive cell. That folds the bands, so the next band can be the same one, brought from another wavevector.", "The remaining notes are on the crystal's structure and ground state.", "Two compounds that might be among its lowest competing phases, W₈O₂₁ (from the Materials Project, space group Pbam, with 116 atoms in its primitive cell) and W₂₅O₇₃ (from the Materials Project, space group P2/c, with 196 atoms in its primitive cell), went uncalculated, so the energy above the hull may be too low.", "The lowest calculated mixture of competing phases rests on the fitted energy of Fe, with which that metal's compounds are usually off by 0.1 eV for each of its atoms, and seldom by over 0.3. Alloys and other metal-rich compounds of Fe are left out in r²SCAN+U, and one of them might lower the mixture."], "on_the_method": {"known_error": "We have no test on magnets or on bands as narrow as its electrons' and holes', whose masses depend strongly on the functional and the U, and whose real carriers often hop as small polarons."}}, "run_times": {"this_property": ["r²SCAN+U single point with band energies, 6 runs (24 atoms, 150 k-points, spin-polarised): from 38 s (bands at 57 k-points) to 2.1 min (bands at 88 k-points) on 16 vCPUs, summing to 7.8 min.", "BoltzTraP2, band interpolation and Boltzmann transport (24 atoms, 12 bands, 399 irreducible k-points): 7 s on 4 vCPUs (Intel Xeon).", "Together these used 2.1 vCPU-hours."]}}